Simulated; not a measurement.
{"formula": "BaHfAu2Ga2", "space_group": "P-6m2", "property": "optical response and colour of a metal", "method": {"name": "r²SCAN", "program": "dft", "known_error": "In our tests on 21 metals, its reflectance near 633 nm missed the measured one by 4 percentage points in the median, but by 19 to 28 in copper, TiN and AuAl₂, and in an earlier test by 38 in VN."}, "notes": ["The spectrum is that of independent particles, without local fields or spin–orbit coupling. The free electrons' damping isn't calculated, but taken as 0.1 eV. The transitions between bands are smeared by 0.1 eV, and their lifetimes, which would smooth peaks and dips, are left out.", "A reflectance is a flat surface's at normal incidence, and the colour is that of its mirror reflection in daylight. They and ε are means over polarisations. The film is free-standing and has that mean ε, and the sunlight is AM1.5G. The sphere is far smaller than the wavelength, and a value for a range is a mean over photon energy. The dip is the lowest clear local minimum from 390 to 750 nm, and its place is only rough.", "r²SCAN puts the filled d bands of Au too high, so any transitions from them begin too low, in a true metal by some tenths of an eV.", "The lowest plasmon is taken as the first energy at which ε₁ rises through zero with an ε₂ under 2, or under 5 if that zero is sharp. The strongest peak of energy loss can lie far higher. Over 8 eV ε₁ often grazes zero, so the plasmon can be many eV wide, and another zero could have counted. Its energy hasn't been tested against measurement."], "structure": {"cell": {"a": 4.476, "c": 7.895}, "sites": [["Ba", "1a", 0, 0, 0], ["Hf", "1b", 0, 0, 0.5], ["Au", "2h", "1/3", "2/3", 0.3103], ["Ga", "2i", "2/3", "1/3", 0.3239]], "relaxed_in": "r²SCAN", "starting_structure": "a calculated one, made by putting other elements into a structure from the Materials Project or the Crystallography Open Database and relaxing it with the learned potential PET-OMat"}, "values": {"unscreened_plasma_energy_of_free_electrons_eV": 3.23, "least_unscreened_plasma_energy_over_polarisations_eV": 1.84, "polarisation_of_plasmon_and_onset": "across c", "lowest_plasmon_eV": 11.95, "interband_onset_eV": null, "reflectance_percent": {"450 nm": 46, "550 nm": 44, "633 nm": 48, "650 nm": 50}, "permittivity_at_633_nm": {"ε1": 3.6, "ε2": 16}, "dip_in_reflectance": {"wavelength_nm": 570, "reflectance_percent": 43}, "interband_ε2": {"0.5 eV": 17, "0.75 eV": 14, "1 eV": 17, "1.25 eV": 20, "1.5 eV": 25, "2 eV": 15, "3 eV": 15, "5 eV": 6.1}, "colour_CIELAB": {"L*": 73, "a*": 1, "b*": -2, "C*": 2}, "sunlight_absorbed_by_an_opaque_piece_percent": 50, "daylight_through_a_10_nm_film_percent": 29, "width_of_hyperbolic_range_eV": 0.0, "absorption_of_a_small_sphere_in_water_um2_per_um3": {"400 to 700 nm": 15, "700 to 1350 nm": 4.2}, "mean_interband_ε2_from_800_to_2500_nm": 19}, "ground_state": {"method": "r²SCAN", "program": "dft", "energy_above_hull_meV_per_atom": 0, "magnetic_order": "none"}, "notes_on_the_results": {"notes": ["The free electrons' plasma energy is 3.23 eV (3.7 across c and 1.8 along c). The plasmon is given for light polarised across c, where the crystal conducts best. That polarisation's ε₁ first rises through zero at 0.79 eV, but with an ε₂ of 21 that is too damped to count as a plasmon. The lowest zero that is sharp, or has little loss, is the plasmon at 11.95 eV. By axis, the lowest plasmons are: none under 8 eV (a zero at 0.79 eV is too damped) across c and 3.94 eV (a zero at 0.39 eV is too damped) along c.", "Up to 8 eV, the mean ε₂ of the transitions between bands has local peaks of 20 at 0.6 eV, 25 at 1.4 eV, 19 at 2.5 eV and 8.5 at 5.6 eV. For light polarised across c, the ε₂ of the transitions between bands is already over 1 at 0.3 eV, the lowest energy that is looked at, so no onset is given. A clear window, in which it stays under 1 just above the plasmon, is looked for only where the plasmon lies under 5 eV.", "Between 0.5 and 5 eV, a small sphere of it in water absorbs with its most prominent peak at 3.84 eV, where its cross-section for each volume is 65 μm² per μm³ and ε is −2.7 + 4.2i for the polarisation that absorbs most. The sphere's plasmon needs ε₁ near −3.5 and a small ε₂.", "From 3.95 eV to 5.08 eV, ε₁ is negative for one polarisation and positive for another, and that is the widest of several such stretches. But to count as hyperbolic it has to be larger in size than ε₂ in both, and no such range is 0.05 eV wide. Within that stretch it comes nearest at 4.72 eV, where ε is −1.2 + 7.1i across c and 2.4 + 5.7i along c."]}, "run_times": {"this_property": ["r²SCAN single point with independent-particle optics (6 atoms, 600 k-points, 100 bands, k·p interpolation between the k-points): 82 s on 4 vCPUs (AMD EPYC)."]}}